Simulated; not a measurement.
{"formula": "VRu5Ga4", "space_group": "P4/mmm", "property": "orbital make-up of the electronic states", "method": {"name": "r²SCAN, with Löwdin's projections of the states", "program": "our DFT code", "known_error": "In our tests on 61 crystals, our DFT code and VASP agreed within 0.05 eV on a centre and 1 point on a share nine times in ten, but another choice of orbitals often changes a share by 10 to 60% of itself, and typically moves a centre by 0.1 eV, or by 0.3 for an early metal's d and 0.7 for a metal's p."}, "notes": ["Our DFT code projects the states on free atoms' orbitals, made orthogonal by Löwdin's method, and our own script averages over energy, so counts and shares are approximate.", "A shell's centre is the mean energy of the middle 80% of its filled states, over all its element's atoms, and its marks are the means around their 10% and 90% points. Its count includes its share of the bonds, so a formally empty shell has one too.", "Energies are from the Fermi level, and states are counted down to −12 eV, or −17 for V 3d, Ga 4s and Ga 4p. A shell may have gaps between its marks, so its centre is a mean and needn't be a level. Weight in a distant band can pull a mark far out, and the centre too.", "Densities of states are of both spins, and are converged to about 5%, except beside narrow peaks and in dips. Those at the Fermi level are averaged over about 0.1 eV, so beside a steep edge they take in its tail.", "The rest of the states lies in shells that aren't named, such as most elements' outer s, or in no orbital, as between the atoms. Most metals' empty p shells aren't projected on, so their neighbours' counts and shares take in part of that weight."], "values": {"filled_shells": {"V 3d": {"electrons_per_atom": 3.7, "centre_eV": -2.98, "lower_mark_eV": -4.7, "upper_mark_eV": -1.1}, "Ru 4d": {"electrons_per_atom": 7.4, "centre_eV": -2.41, "lower_mark_eV": -5.1, "upper_mark_eV": -0.5}, "Ga 4s": {"electrons_per_atom": 1.0, "centre_eV": -7.56, "lower_mark_eV": -9.7, "upper_mark_eV": -4.5}, "Ga 4p": {"electrons_per_atom": 2.0, "centre_eV": -4.04, "lower_mark_eV": -8.0, "upper_mark_eV": -1.2}}, "states_at_the_fermi_level_per_eV_per_atom": 0.58, "mean_states_per_eV_per_atom_in_ranges_from_the_fermi_level": {"−1.5 to 0 eV": 0.99, "−0.3 to 0 eV": 0.67, "0 to 0.3 eV": 0.48, "0 to 1.5 eV": 0.61}, "shares_at_the_fermi_level_percent": {"Ru 4d": 84, "Ga 4p": 8, "V 3d": 4, "the rest": 4}, "states_at_the_fermi_level_per_eV_per_atom_of_its_element": {"V 3d": 0.24, "Ru 4d": 0.98, "Ga 4s": 0.007, "Ga 4p": 0.11}}, "structure": {"cell": {"a": 3.003, "c": 14.919}, "sites": [["V", "1a", 0, 0, 0], ["Ru", "1d", 0.5, 0.5, 0.5], ["Ru", "2h", 0.5, 0.5, 0.0963], ["Ru", "2h", 0.5, 0.5, 0.2974], ["Ga", "2g", 0, 0, 0.2012], ["Ga", "2g", 0, 0, 0.3997]], "relaxed_in": "r²SCAN", "starting_structure": "a calculated one from the Alexandria database"}, "ground_state": {"method": "r²SCAN", "program": "our DFT code", "energy_above_hull_meV_per_atom": 33, "magnetic_order": "none"}, "notes_on_the_results": {"notes": ["Within 1.5 eV of the Fermi level the density of states, per eV and atom and averaged over about 0.1 eV, is highest (1.26) at −1.30 eV. Within 1.5 eV of the Fermi level it is lowest (0.44) at +0.15 eV."]}, "run_times": {"this_property": ["Our DFT code, r²SCAN single point with density of states (10 atoms, 432 k-points, 2,420-point k-mesh for the density of states): 22 s on 16 vCPUs (AMD EPYC)."]}}